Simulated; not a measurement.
{"formula": "Au10ZnIn6", "space_group": "C2/m", "property": "relaxed structure and formation energy", "method": {"name": "r²SCAN", "program": "dft", "known_error": "On alloys and other crystals with few anions or none in our tests, it missed measured formation enthalpies by 0.05 eV per atom and volumes by 1.5% on average. Its competing phases and elements may have used any of our builds. Put on one zero, their energies agreed within 0.13 meV per atom in nine of ten, but about one magnetic run in fifty ended in another state."}, "notes": ["The values with spin–orbit coupling rest on a further run, with no atom moved. All the others leave it out.", "The hull is built from a list of measured and predicted phases of these elements, in the same method. Most of those were relaxed by a learned potential and then loosely by DFT, which in a few left the potential's cell as it was.", "In our tests the cohesive energies of 22 transition metals missed by 0.4 eV per atom on average, and a compound carries its elements' errors in proportion.", "The states at the Fermi level are averaged over about 0.1 eV.", "A label such as Au1 counts that element's sites, in the structure's order.", "The formation energy is relative to fcc Au, hcp Zn and tetragonal In.", "Our list of phases has no other structure of this formula, so none was compared."], "structure": {"cell": {"a": 7.57, "b": 13.472, "c": 6.933, "beta": 102.15}, "sites": [["Au", "4g", 0, 0.3206, 0], ["Au", "4h", 0, 0.3768, 0.5], ["Au", "4i", 0.2222, 0, 0.7667], ["Au", "8j", 0.1283, 0.1062, 0.3659], ["Zn", "2a", 0, 0, 0], ["In", "4i", 0.3813, 0, 0.1711], ["In", "8j", 0.1865, 0.2214, 0.7394]], "relaxed_in": "r²SCAN", "before_relaxation": {"source": "a calculated one from the Alexandria database", "space_group": "C2/m", "cell": {"a": 7.637, "b": 13.702, "c": 6.948, "beta": 101.12}, "sites": [["Au", "4g", 0, 0.3162, 0], ["Au", "4h", 0, 0.3789, 0.5], ["Au", "4i", 0.2231, 0, 0.7564], ["Au", "8j", 0.1273, 0.1061, 0.3594], ["Zn", "2a", 0, 0, 0], ["In", "4i", 0.3822, 0, 0.1654], ["In", "8j", 0.1888, 0.2204, 0.7345]]}}, "values": {"formation_energy_eV_per_atom": -0.161, "energy_above_hull_meV_per_atom": 71, "cohesive_energy_eV_per_atom": 3.11, "band_gap_eV": 0.0, "states_at_fermi_level_per_eV_per_atom": 0.29, "unenhanced_sommerfeld_coefficient_mJ_per_K2_per_mol_of_atoms": 0.68, "density_g_per_cm3": 13.09, "volume_Å3_per_atom": 20.33, "magnetic_order": "none", "formation_energy_with_spin_orbit_eV_per_atom": -0.16, "band_gap_with_spin_orbit_eV": 0.0, "states_at_fermi_level_with_spin_orbit_per_eV_per_atom": 0.29, "dimensions_of_bonding": 3, "is_polar": false, "nearest_neighbours_Å": {"Au–Zn": 2.57, "Au–In": 2.72, "Au–Au": 2.78}, "neighbours": {"Au1": "6 In (2 at 2.72, 2 at 2.85 and 2 at 2.92 Å)", "Au2": "7 Au (2 at 2.78 and 5 at 3.32 to 3.55 Å) and 6 In (2 at 2.81, 2 at 2.85 and 2 at 3.43 Å)", "Au3": "1 Zn at 2.57 Å, 4 In (1 at 2.81, 1 at 2.94 and 2 at 3.00 Å) and 8 Au at 2.98 to 3.50 Å", "Au4": "5 Au at 2.78 to 3.07 Å, 4 In at 2.81 to 2.97 Å and 1 Zn at 2.90 Å", "Zn": "6 Au (2 at 2.57 and 4 at 2.90 Å, the nearest two 180° apart) and 2 In at 2.88 Å", "In1": "8 Au (3 at 2.81, 2 at 2.92 and 3 at 2.94 Å), 1 Zn at 2.88 Å and 1 In at 3.26 Å", "In2": "8 Au (7 at 2.72 to 3.00 and 1 at 3.43 Å)"}, "lowest_mixture_of_other_formulas": [{"formula": "AuIn", "space_group": "Cmcm", "share_of_atoms": 0.655, "formation_energy_eV_per_atom": -0.28, "structure_is_from": "our own calculations"}, {"formula": "Au3Zn", "space_group": "Cmce", "share_of_atoms": 0.235, "formation_energy_eV_per_atom": -0.149, "structure_is_from": "the Materials Project"}, {"formula": "Au10In3", "space_group": "P6_3/m", "share_of_atoms": 0.109, "formation_energy_eV_per_atom": -0.131, "structure_is_from": "the Materials Project"}], "energy_above_that_mixture_meV_per_atom": 71}, "notes_on_the_results": {"notes": ["DFT reaches this structure both by itself and after a learned potential has taken the relaxation's first steps. No distortion of lower symmetry was looked for, except any that an order of spins or orbitals brings, so the crystal may be unstable against one.", "No lower state came from starting with parallel spins."]}, "run_times": {"relaxation_and_ground_state": ["The learned potential PET-MAD, first guess at the structure, which DFT may not use (17 atoms): 14 s on 4 vCPUs (AMD EPYC).", "r²SCAN single point, 2 runs (17 atoms, 30 k-points, spin-polarised): 46 to 47 s each on 4 vCPUs (Intel Xeon).", "r²SCAN single point, 4 runs (17 atoms): from 9 s (96 k-points, light settings) to 48 s (96 k-points, spin-polarised, light settings) on 16 vCPUs, summing to 88 s.", "r²SCAN relaxation, 4 runs (17 atoms): from 13 s (45 k-points, 4 steps) to 46 s (120 k-points, 7 steps) on 16 vCPUs, summing to 2.3 min.", "r²SCAN single point with band energies (17 atoms, 135 k-points, bands at 211 k-points): 60 s on 16 vCPUs (Intel Xeon).", "r²SCAN single point with density of states (17 atoms, 64 k-points, 512-point k-mesh for the density of states): 30 s on 16 vCPUs (Intel Xeon).", "r²SCAN+SOC single point with density of states (17 atoms, 64 k-points, 512-point k-mesh for the density of states): 3.0 min on 16 vCPUs (Intel Xeon).", "Together these used 2.3 vCPU-hours."]}}